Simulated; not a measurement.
{"formula": "Mo2RhPt5", "space_group": "Amm2", "property": "optical response and colour of a metal", "method": {"name": "r²SCAN", "program": "dft", "known_error": "In our tests on 21 metals, its reflectance near 633 nm missed the measured one by 4 percentage points in the median, but by 19 to 28 in copper, TiN and AuAl₂, and in an earlier test by 38 in VN."}, "notes": ["The spectrum is that of independent particles, without local fields or spin–orbit coupling. The free electrons' damping isn't calculated, but taken as 0.1 eV. The transitions between bands are smeared by 0.1 eV, and their lifetimes, which would smooth peaks and dips, are left out.", "A reflectance is a flat surface's at normal incidence, and the colour is that of its mirror reflection in daylight. They and ε are means over polarisations. The film is free-standing and has that mean ε, and the sunlight is AM1.5G. The sphere is far smaller than the wavelength, and a value for a range is a mean over photon energy. The dip is the lowest clear local minimum from 390 to 750 nm, and its place is only rough.", "The lowest plasmon is taken as the first energy at which ε₁ rises through zero with an ε₂ under 2, or under 5 if that zero is sharp."], "structure": {"cell": {"a": 4.578, "b": 5.49, "c": 9.581}, "sites": [["Mo", "2a", 0, 0, 0], ["Mo", "2b", 0.5, 0, 0.3366], ["Rh", "2a", 0, 0, 0.4949], ["Pt", "2b", 0.5, 0, 0.8393], ["Pt", "4d", 0, 0.2435, 0.2527], ["Pt", "4e", 0.5, 0.245, 0.0828]], "relaxed_in": "r²SCAN", "starting_structure": "a calculated one from the Open Quantum Materials Database"}, "values": {"unscreened_plasma_energy_of_free_electrons_eV": 4.13, "least_unscreened_plasma_energy_over_polarisations_eV": 2.6, "polarisation_of_plasmon_and_onset": "along b", "lowest_plasmon_eV": null, "interband_onset_eV": null, "reflectance_percent": {"450 nm": 70, "550 nm": 62, "633 nm": 63, "650 nm": 63}, "permittivity_at_633_nm": {"ε1": 3.3, "ε2": 39}, "dip_in_reflectance": {"wavelength_nm": 580, "reflectance_percent": 62}, "interband_ε2": {"0.5 eV": 103, "0.75 eV": 60, "1 eV": 60, "1.25 eV": 52, "1.5 eV": 53, "2 eV": 39, "3 eV": 28, "5 eV": 8.0}, "colour_CIELAB": {"L*": 83, "a*": 2, "b*": -5, "C*": 6}, "sunlight_absorbed_by_an_opaque_piece_percent": 33, "daylight_through_a_10_nm_film_percent": 10, "width_of_hyperbolic_range_eV": 0.0, "absorption_of_a_small_sphere_in_water_um2_per_um3": {"400 to 700 nm": 6.8, "700 to 1350 nm": 2.8}, "mean_interband_ε2_from_800_to_2500_nm": 62}, "ground_state": {"method": "r²SCAN", "program": "dft", "energy_above_hull_meV_per_atom": 69, "magnetic_order": "none"}, "notes_on_the_results": {"notes": ["The free electrons' plasma energy is 4.13 eV (2.6 along a, 4.7 along b and 4.7 along c). The plasmon is given for light polarised along b, where the crystal conducts best. That polarisation's ε₁ first rises through zero at 1.27 eV, but with an ε₂ of 44 that is too damped to count as a plasmon. That polarisation has no plasmon up to 24 eV.", "For light polarised along b, the ε₂ of the transitions between bands is already over 1 at 0.3 eV, the lowest energy that is looked at, so no onset is given.", "At 633 nm, depending on the polarisation, it reflects 66% along a, 61% along b and 61% along c, a contrast of 5 points.", "The absorption of a small sphere of it in water has no strong, clear peak between 0.5 and 5 eV, but rises to 59 μm² per μm³ by 5 eV. The sphere's plasmon needs ε₁ near −3.5 and a small ε₂.", "From 0.3 eV, the lowest energy that is looked at, to 1.26 eV, ε₁ is negative for one polarisation and positive for another, and that is the widest of several such stretches. But to count as hyperbolic it has to be larger in size than ε₂ in both, and no such range is 0.05 eV wide. Within that stretch it comes nearest at 0.32 eV, where ε is 37 + 77i along a, −80 + 180i along b and −75 + 162i along c."]}, "run_times": {"this_property": ["r²SCAN single point with independent-particle optics (8 atoms, 504 k-points, 252-point k-mesh for the optics, 147 bands, k·p interpolation between the k-points): 2.4 min on 4 vCPUs (AMD EPYC)."]}}